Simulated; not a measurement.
{"formula": "Hf3CoAl3Ge2", "space_group": "P-62m", "property": "optical response and colour of a metal", "method": {"name": "r²SCAN", "program": "dft", "known_error": "In our tests on 21 metals, its reflectance near 633 nm missed the measured one by 4 percentage points in the median, but by 19 to 28 in copper, TiN and AuAl₂, and in an earlier test by 38 in VN."}, "notes": ["The spectrum is that of independent particles, without local fields or spin–orbit coupling. The free electrons' damping isn't calculated, but taken as 0.1 eV. The transitions between bands are smeared by 0.1 eV, and their lifetimes, which would smooth peaks and dips, are left out.", "A reflectance is a flat surface's at normal incidence, and the colour is that of its mirror reflection in daylight. They and ε are means over polarisations. The film is free-standing and has that mean ε, and the sunlight is AM1.5G. The sphere is far smaller than the wavelength, and a value for a range is a mean over photon energy.", "These are the figures of the magnetic order that is given, and can change much with that order. The plasma energy and colour can be far off if the moments are false.", "The lowest plasmon is taken as the first energy at which ε₁ rises through zero with an ε₂ under 2, or under 5 if that zero is sharp. The strongest peak of energy loss can lie far higher. Over 8 eV ε₁ often grazes zero, so the plasmon can be many eV wide, and another zero could have counted. Its energy hasn't been tested against measurement.", "The remaining notes are on the crystal's structure and ground state.", "r²SCAN puts the magnetic metals Cr, Fe and Co too low in energy beside many of their compounds, so one that has been made can seem unstable, most of all where that element is among its competing phases.", "r²SCAN can give a metal moments that are too large, or that the real one lacks, and can choose the wrong order."], "values": {"unscreened_plasma_energy_of_free_electrons_eV": 3.08, "least_unscreened_plasma_energy_over_polarisations_eV": 2.8, "polarisation_of_plasmon_and_onset": "across c", "lowest_plasmon_eV": 18.31, "interband_onset_eV": null, "reflectance_percent": {"450 nm": 49, "550 nm": 51, "633 nm": 54, "650 nm": 55}, "permittivity_at_633_nm": {"ε1": 7.3, "ε2": 25}, "interband_ε2": {"0.5 eV": 44, "0.75 eV": 25, "1 eV": 21, "1.25 eV": 23, "1.5 eV": 21, "2 eV": 24, "3 eV": 19, "5 eV": 13}, "colour_CIELAB": {"L*": 77, "a*": 1, "b*": 2, "C*": 2}, "sunlight_absorbed_by_an_opaque_piece_percent": 48, "daylight_through_a_10_nm_film_percent": 20, "width_of_hyperbolic_range_eV": 0.0, "absorption_of_a_small_sphere_in_water_um2_per_um3": {"400 to 700 nm": 10, "700 to 1350 nm": 4.0}, "mean_interband_ε2_from_800_to_2500_nm": 25}, "structure": {"cell": {"a": 6.664, "c": 3.853}, "sites": [["Hf", "3f", 0.39, 0, 0], ["Co", "1a", 0, 0, 0], ["Al", "3g", 0.7658, 0, 0.5], ["Ge", "2d", "1/3", "2/3", 0.5]], "relaxed_in": "r²SCAN", "starting_structure": "a calculated one from the Alexandria database"}, "ground_state": {"method": "r²SCAN", "program": "dft", "energy_above_hull_meV_per_atom": 25, "magnetic_order": "ferromagnetic"}, "notes_on_the_results": {"notes": ["The free electrons' plasma energy is 3.08 eV (3.2 across c and 2.8 along c). The plasmon is given for light polarised across c, where the crystal conducts best. That polarisation's ε₁ first rises through zero at 0.75 eV, but with an ε₂ of 28 that is too damped to count as a plasmon. The lowest zero that is sharp, or has little loss, is the plasmon at 18.31 eV.", "Up to 8 eV, the mean ε₂ of the transitions between bands has a local peak of 28 at 1.8 eV. For light polarised across c, the ε₂ of the transitions between bands is already over 1 at 0.3 eV, the lowest energy that is looked at, so no onset is given. A clear window, in which it stays under 1 just above the plasmon, is looked for only where the plasmon lies under 5 eV.", "The absorption of a small sphere of it in water has no strong, clear peak between 0.5 and 5 eV, but rises to 42 μm² per μm³ by 5 eV. The sphere's plasmon needs ε₁ near −3.5 and a small ε₂.", "From 3.76 eV to 3.95 eV, ε₁ is negative for one polarisation and positive for another, and that is the widest of several such stretches. But to count as hyperbolic it has to be larger in size than ε₂ in both, and no such range is 0.05 eV wide. Within that stretch it comes nearest at 3.91 eV, where ε is 0.53 + 15i across c and −0.56 + 15i along c."]}, "run_times": {"this_property": ["r²SCAN single point with independent-particle optics (9 atoms, 832 k-points, 132 bands, k·p interpolation between the k-points, spin-polarised): 5.1 min on 4 vCPUs (Intel Xeon)."]}}